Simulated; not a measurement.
{"formula": "Zr3MnRu2", "space_group": "P4/mmm", "property": "magnetocrystalline anisotropy and orbital moments", "method": {"name": "r²SCAN with spin–orbit coupling, in the projected form, by second variation, summed by tetrahedra", "program": "dft", "known_error": "On 20 ferromagnetic metals in our tests, given their measured structures and orders, it had the measured easy direction for 16 and the anisotropy constant within a factor of two for 10, but another order can reverse its sign. r²SCAN has no unique form for spins that can tilt. On 60 random magnets with small cells, in the DFT code but with smearing, older PAW data and coarser k-meshes, the spin–orbit part in its multicollinear form, which we trust less, differed from the projected form's by a median of 21%, and had the other sign for 6. In the projected form, second variation came within 10% of self-consistent runs for 56 of the 58 of those that had both."}, "notes": ["The anisotropy is for 0 K, and includes the dipolar energy. We haven't tested the orbital moments against measurements.", "An element's sites are numbered as they come in the structure.", "The remaining notes are on the crystal's structure and ground state.", "r²SCAN can give a metal moments that are too large, or that the real one lacks, and can choose the wrong order."], "caution": "The crystal's structure or ground state is in some doubt; see the notes after the results.", "values": {"anisotropy_constant_MJ_per_m3": -0.43, "anisotropy_energy_meV_per_magnetic_atom": -0.28, "easy_plane_at_right_angles_to": "c", "direction_is_clear_of_the_k_point_error": true, "orbital_moments_μB": {"spins along c": {"Zr2": -0.012, "Mn": 0.004}, "spins along a": {"Zr2": -0.016, "Mn": 0.006}}}, "structure": {"cell": {"a": 3.261, "c": 9.892}, "sites": [["Zr", "1a", 0, 0, 0], ["Zr", "2g", 0, 0, 0.3284], ["Mn", "1d", 0.5, 0.5, 0.5], ["Ru", "2h", 0.5, 0.5, 0.1633]], "relaxed_in": "r²SCAN", "starting_structure": "a calculated one from the Alexandria database"}, "ground_state": {"method": "r²SCAN", "program": "dft", "energy_above_hull_meV_per_atom": 51, "magnetic_order": "antiferromagnetic"}, "notes_on_the_results": {"notes": ["In the calculated order, spins are parallel out to 9.78 Å, and opposed in all of the Mn–Mn pairs at 9.89 Å and in none at 10.31 Å. The real crystal's pattern can be another.", "Spin–orbit coupling is added to the collinear state by second variation. In r²SCAN the spin moments within atomic spheres are Zr2 ±0.38, Mn ±3.13, Ru ±0.03 μB. The magnetic atoms are taken to be those of Mn.", "The spins lie in the plane at right angles to c. Along c they cost 0.280 meV per magnetic atom more, so K = −0.43 MJ/m³, to within about 0.02 from the k-points and how they are summed.", "In meV per magnetic atom, the energy along a less that along c is made of −0.190 from spin–orbit coupling in second variation with smearing, −0.030 from removing the smearing and −0.061 from the dipolar fields between the atoms (without a sample's shape). Half the change in each element's spin–orbit energy is Zr −0.123, Mn −0.058, Ru −0.012. That splits what two elements cause together equally between them, and would add up to the first part if second order were exact.", "Orbital moments are means over a site's atoms, projected on orthogonalised (Löwdin) atomic orbitals, in second variation, and positive where parallel to the atom's spin.", "The dipolar part is summed over the spin density of the run without spin–orbit coupling. It leaves out each atom's field on itself, taking an atom to be all the points that lie nearest to it. With touching spheres as the atoms, it would be −0.058 meV per magnetic atom, in place of −0.061.", "In its projected form, r²SCAN sees the spin density only along the direction that is being tested, so a tilt of the spins away from that direction has no exchange field.", "The finest k-mesh has 1,568 points. The directions' energies are summed on it by tetrahedra, which have no smearing but converge more slowly with the k-mesh. The density, the spin and orbital moments and the elements' shares have a Gaussian smearing of 0.1 eV. The PAW data and the cutoff, of 528 eV, are the defaults of the DFT code.", "The remaining notes are on the crystal's structure and ground state.", "Against the structure on which the magnetic orders were first compared, the lowest one's relaxation strains the crystal by up to 2.2%."]}, "run_times": {"this_property": ["r²SCAN single point (12 atoms, 196 k-points, spin-polarised): 29 s on 4 vCPUs (Intel Xeon).", "NumPy and SciPy, dipolar sum over the spin density: 6 s on 4 vCPUs (Intel Xeon).", "r²SCAN single point with force-theorem magnetic anisotropy, continued from the converged state, 2 runs (12 atoms, 196 k-points, spin-polarised): 71 s and 3.9 min (1,568-point k-mesh for the non-self-consistent bands) on 4 vCPUs (Intel Xeon).", "Together these used 23 vCPU-minutes."]}}